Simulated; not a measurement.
{"formula": "Nd(IO3)3", "space_group": "P2_1/c", "property": "doping limits", "method": {"name": "r²SCAN supercells of the charged native defects, at one k-point, corrected for their size, and set against HSE06's band edges", "program": "VASP 6.6.1, with our DFT code for the band edges and the permittivity, and pydefect 0.10.1 for the correction", "known_error": "Where two crystals' limits differed by 0.75 eV or more, the one with the lower value had reached the higher measured carrier density in 26 of 26 p-type pairs, mostly against three oxides, and 36 of 47 n-type ones, and in wide gaps the limits can be too hopeful by 0.7 eV or more."}, "notes": ["A limit is the Fermi level at which the first of these native defects costs nothing, and says nothing of whether a dopant dissolves or is shallow. The growth may be as rich in I as the element is at 0 K, and isn't limited by the hot gas.", "The remaining notes are on the crystal's structure and ground state.", "Nd is calculated as trivalent, with its 4f electrons held in the core, so their moment and levels are left out. Its PAW file is pslibrary's, regenerated with an added f projector that was set by agreement with VASP.", "The gap in r²SCAN is usually too narrow, but the 4f levels that are left out, above all Pr's and Tb's, can really lie inside a wide gap, and make the real one narrower still.", "The ground state's values with spin–orbit coupling are our DFT code's without it, plus the changes that VASP finds in r²SCAN, since our DFT code can't add it with our PAW files that hold 4f electrons in the core."], "values": {"host_band_gap_eV": 4.91, "p_type_limit_above_valence_band_eV": null, "n_type_limit_below_conduction_band_eV": null, "growth_for_these_limits": "the one that needs the least gas"}, "structure": {"cell": {"a": 8.866, "b": 5.947, "c": 16.839, "beta": 114.56}, "sites": [["Nd", "4e", 0.1396, 0.2313, 0.0996], ["I", "4e", 0.0703, 0.1863, 0.3507], ["I", "4e", 0.3591, 0.6393, 0.5225], ["I", "4e", 0.4168, 0.5916, 0.801], ["O", "4e", 0.0609, 0.0528, 0.703], ["O", "4e", 0.0931, 0.0894, 0.458], ["O", "4e", 0.0952, 0.609, 0.67], ["O", "4e", 0.1349, 0.5975, 0.4911], ["O", "4e", 0.3338, 0.5892, 0.8829], ["O", "4e", 0.3428, 0.1834, 0.2548], ["O", "4e", 0.3595, 0.0859, 0.9471], ["O", "4e", 0.3702, 0.5003, 0.1329], ["O", "4e", 0.4028, 0.0304, 0.1194]], "relaxed_in": "r²SCAN", "starting_structure": "a calculated one from the Materials Project"}, "ground_state": {"method": "r²SCAN", "program": "our DFT code", "energy_above_hull_meV_per_atom": 0, "magnetic_order_without_4f_moments": "none"}, "notes_on_the_results": {"notes": ["The limits are from vacancies of Nd, I and O; the vacancies of whole IO₃ and I₂O₆ ions; interstitial Nd, I and O; the antisites O on Nd, O on I, Nd on O, I on O, I on Nd and Nd on I. Of the sites of O, only three were calculated. Net charges are in brackets, with any spin. With its electrons paired, each is taken at its usual charges, or, if it has none, at growing charges of both signs, up to one that is too great for it, and beyond 4 only as far as its ions' full charges lead. Unpaired electrons are tried where one of those states has a level for them. A listed state needn't be the defect's stable one anywhere in the gap, and at a high charge may include carriers that the host traps beside it. No molecular ion was calculated as an interstitial. The supercell has 104 atoms, and its images lie 10.7 Å apart. There, at one mean-value k-point, away from Γ, VASP relaxed 154 defect structures with PBEsol, and then, with r²SCAN, each defect's best at each charge that it held. A relaxation stops, often at its first step in the second functional, once it is predicted to gain under 4 meV more in the first or 8 meV in the second, and that gain is counted. One that runs out of steps may have up to 50 meV left. The size correction (after Kumagai and Oba) uses a static permittivity of 8.8 to 15.2 by axis.", "Aligned by the mean electrostatic potential, HSE06's valence-band top lies 0.66 eV below r²SCAN's, and its conduction-band bottom 0.35 eV above r²SCAN's, whose gap is 3.90 eV with the supercell's settings. These values leave out spin–orbit coupling, which narrows the ground state's gap by 0.09 eV. The 4f electrons of Nd are held in the core, so any band edge, level or trapping that they would bring is left out. HSE06 can make a gap this wide too narrow, and both limits too hopeful. In our tests the limits were up to 0.7 eV too hopeful in main-group oxides and nitrides, and the gaps fell shortest in salts, while those of titanates and a tantalate were about right. The chemical potentials are bounded by the crystal's competing phases, calculated in our DFT code with r²SCAN at 0 K, and by O₂ at 1000 K and 1 bar, with free energies from CODATA and the NIST-JANAF tables. Any lower form of its own formula is ignored.", "p-type limit: not settled, since the whole cell rearranged around one form of I on O (7+) and I on O (6+), which might pin first. The structures that did settle put it at 1.22 eV or more, counted from the valence-band top into the gap. With the Fermi level at that value, the O vacancy (2+) costs nothing. This is with chemical potentials, counted from the elements at 0 K, of −8.83 eV for Nd, 0.00 eV for I and −0.53 eV for O, in equilibrium with elemental I and solid Nd₃IO₈ (structure by analogy). By these energies the crystal can't form from O₂ at 1000 K and 1 bar (−1.10 eV for O), so the growth that needs the least of that gas is taken, whether or not it is the best. For p-type doping it is usually the worst. The limit depends on how stable solid Nd₃IO₈ really is, for which only a predicted structure was used.", "In that growth, with the Fermi level at the valence-band top, the formation energies, in the order in which the donors would pin it, are −2.45 eV for the O vacancy (2+), −5.31 eV for I on O (5+), −5.27 eV for Nd on O (5+), −2.90 eV for interstitial Nd (3+), −4.59 eV for interstitial I (5+), −3.52 eV for Nd on O (4+, spin 1/2), −6.16 eV for I on O (7+), −3.36 eV for I on O (4+, spin 1/2), −0.81 eV for the IO₃ vacancy (+), −1.55 eV for the I₂O₆ vacancy (2+), −2.06 eV for I on O (3+), −0.67 eV for the O vacancy (+, spin 1/2), −1.98 eV for interstitial I (4+, spin 1/2), −1.44 eV for Nd on O (3+), −0.69 eV for I on Nd (2+), −0.51 eV for I on O (2+, spin 1/2), 0.03 eV for interstitial Nd (2+, spin 1/2), 0.62 eV for Nd on O (2+, spin 1/2), 0.37 eV for I on O (+), 2.17 eV for O on I (3+), 2.83 eV for O on I (2+, spin 3/2), 1.84 eV for I on Nd (+, spin 1/2), 2.04 eV for the I₂O₆ vacancy (+, spin 1/2), 3.72 eV for Nd on O (+), 3.91 eV for O on I (+, spin 1) and 5.49 eV for O on Nd (+). Around the O vacancy (2+), its nearest I (at first 1.81 Å away) moves about 0.9 Å outwards.", "n-type limit: not settled, since a calculation gave no energy for the I vacancy (5−), which might pin first. The structures that did settle put it at 1.61 eV or more, counted from the conduction-band bottom into the gap. With the Fermi level at that value, Nd on I (2−) costs nothing. This is in the same growth. The limit depends on how stable solid Nd₃IO₈ really is, for which only a predicted structure was used.", "In that growth, with the Fermi level at the conduction-band bottom, the formation energies, in the order in which the acceptors would pin it, are −3.22 eV for Nd on I (2−), −2.96 eV for interstitial O (2−), −3.67 eV for the Nd vacancy (3−), −5.66 eV for O on I (5−), −4.50 eV for O on I (4−, spin 1/2), −2.13 eV for O on I (3−), −3.25 eV for O on Nd (5−), −1.55 eV for O on Nd (3−), −2.00 eV for O on Nd (4−, spin 1/2), −1.05 eV for I on O (3−), −0.54 eV for O on I (2−, spin 1/2), −0.16 eV for interstitial O (−, spin 1/2), −0.26 eV for the Nd vacancy (2−, spin 1/2), 0.10 eV for Nd on I (−, spin 1/2), 0.35 eV for O on Nd (2−, spin 1/2), 0.70 eV for I on O (2−, spin 1/2), 1.36 eV for Nd on O (3−), 0.80 eV for I on O (−), 2.50 eV for O on I (−), 3.58 eV for O on Nd (−) and 4.06 eV for Nd on O (−). For O on I (7−) and Nd on O (2−) there is only a rough estimate from PBEsol, by which each would pin the Fermi level later. Nd on I (2−) has 6 O at 2.24 to 2.63 Å, where I had 4 O at 1.82 to 2.72 Å, and lies 0.5 Å off the site.", "O on Nd (3+) and O on Nd (2+) are left out, since each doesn't hold that charge here, and takes electrons from the valence band or from distant atoms. Whether a defect holds a charge was tested only in PBEsol or r²SCAN, so a state that is left out might be held with the Fermi level between r²SCAN's band edge and HSE06's. One of the runs for each of O on Nd (3+), O on I (3+), O on Nd (5−), O on I (5−) and O on I (7−) gave no usable energy, so a cheaper form may have been missed."]}, "run_times": {"this_property": ["Our DFT code, r²SCAN single point (52 atoms, 12 k-points): 10 s on 16 vCPUs (AMD EPYC).", "Our DFT code, HSE06 single point with band energies (52 atoms, 8 k-points, bands at 2 k-points): 5.0 min on 32 vCPUs (Intel Xeon).", "Our DFT code, r²SCAN single point with band energies (52 atoms, 30 k-points, bands at 4 k-points): 18 s on 16 vCPUs (Intel Xeon).", "Our DFT code, r²SCAN DFPT Γ-point phonons, permittivity and Born charges with their ground state (52 atoms, 12 k-points, 48-point k-mesh for the field's response in a reduced basis): 86 min on 16 vCPUs (AMD EPYC).", "pydefect, finite-size charge corrections, 197 runs: 2 to 5 s each on 4 vCPUs, summing to 8.8 min.", "Our DFT code, r²SCAN DFPT permittivity and Born charges with their ground state (52 atoms, 12 k-points, 48-point k-mesh for the field's response in a reduced basis): 26 min on 16 vCPUs (Intel Xeon).", "Our DFT code, RPA@r²SCAN dielectric matrix at one q-point with its ground state (52 atoms, 2 k-points, 3,368 empty bands, 100 eV screening cutoff): 7.7 min on 16 vCPUs (Intel Xeon).", "Our DFT code, DD-RSH-CAM single point (52 atoms, 8 k-points): 5.5 min on 32 vCPUs (Intel Xeon).", "Our DFT code, DD-RSH-CAM's screened stand-in single point with band energies (52 atoms, 8 k-points, bands at 2 k-points): 6.6 min on 32 vCPUs (Intel Xeon).", "Its runs, timed or not, include those on the perfect crystal, and any on an element, but not those behind its hull of competing phases."]}}